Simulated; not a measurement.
{"material": "amorphous Al₇₀Si₃₀ oxide", "family": "silicate glasses and oxynitrides", "design": {"base": "Al", "second": "Si", "second_percent": 30, "third": null, "third_percent": 0, "fourth": null, "fourth_percent": 0, "nitrogen": 0}, "nominal_atomic_percent": {"Al": 26.42, "O": 62.26, "Si": 11.32}, "method": "One cell of this glass, which learned potentials quenched from the melt and DFT then relaxed. One cell's values scatter about the glass's. Springs kept the hot anions from pairing. So fast a quench leaves more disorder than a real glass has, and the composition may really crystallise or unmix. VASP then calculated the cells in r²SCAN+rVV10 at one k-point, without spin. A cell counts as relaxed if no force is over 0.15 eV/Å. A learned potential proposes how the ions follow a strain or a field, and directions in which it slides are pinned. That can leave one cell's modulus a fifth too high. The moduli are Voigt's averages, an upper bound. Neighbours are counted within 1.32 times the cation's usual distance to its three nearest anions, and their means are over the cations. The mean bond length averages each kind of bond's median. The formation energy is from the elements' crystals and molecules, whose runs had their own cutoff and k-meshes, with no correction. The electrons' responses are plain r²SCAN's. The spectrum is of independent electrons on a finer mesh, with the empty bands raised by HSE06's shift. Tauc's line is fitted where α is 30,000 to 200,000 per cm, and no gap is given where it ends well below the cells' lowest transitions. The index is at 633 nm, from ε∞ in a finite field, with that spectrum's dispersion.", "check_against_measurements": {"summary": "Against measurements on dense films and bulk glasses of oxides and oxynitrides, this method's mean error, and its root-mean-square error in a change, were: density 1% low and 5% (45 cases); Young's modulus 18% low and 21% (29 cases); index 1% high and 3% (34 cases); dielectric constant κ 3% low and 37% (76 cases); Tauc gap 13% low and 23% (31 cases, and 1 with no value). Over amorphous materials of all sorts, they were 1% high and 2% for 50 bond lengths, and 1% high and 13% for 53 coordination numbers. No formation energy or thermal conductivity was compared.", "properties": {"density": {"bar": "met", "least_change_taken_as_resolved": "12%"}, "Young's modulus": {"bar": "missed, with an error in a change of 21% (23% among films), against a bar of 11% and 64% for predicting no change", "least_change_taken_as_resolved": "26%"}, "refractive index": {"bar": "missed, with an error in a change of 4.1% among films, against a bar of 3.5% and 19% for predicting no change", "least_change_taken_as_resolved": "7%"}, "dielectric constant κ": {"bar": "missed, with an error in a change of 37% (45% among films), against a bar of 15% and 90% for predicting no change", "least_change_taken_as_resolved": "57%"}, "Tauc gap": {"bar": "missed, with an error in a change of 23%, against a bar of 9% and 39% for predicting no change", "least_change_taken_as_resolved": "26%"}, "mean bond length": {"bar": "missed, with an error in a change of 2.7% among films, against a bar of 2% and 22% for predicting no change", "least_change_taken_as_resolved": "4%"}, "mean coordination number": {"bar": "missed, with an error in a change of 13% (15% among films), against a bar of 10% and 69% for predicting no change", "least_change_taken_as_resolved": "17%"}}}, "atoms_in_the_cell": {"Al": 26, "O": 61, "Si": 11}, "density_g_per_cm3": 3.054, "mean_coordination": 4.378, "mean_bond_length_angstrom": 1.763, "formation_energy_ev_per_atom": -3.11, "static_dielectric_constant": 11.203, "refractive_index": 1.65, "tauc_gap_ev": 5.724, "electronic_dielectric_constant": 2.685, "hse06_gap_between_levels_at_gamma_ev": 5.347, "failures": ["It gave no elastic constants. They came out unstable, which this method's noise can cause."], "structure_from_the_learned_potential": {"cubic_cell_side_angstrom": 10.265, "positions_angstrom": {"Al": [[5.843, 10.054, 9.686], [8.264, 10.035, 1.554], [3.076, 8.643, 3.939], [2.479, 8.169, 6.589], [0.282, 3.821, 9.984], [7.705, 4.237, 8.744], [1.033, 8.672, 1.908], [1.703, 0.999, 0.755], [1.757, 5.929, 1.885], [1.501, 0.49, 4.447], [8.472, 7.907, 3.115], [5.519, 9.671, 2.335], [8.304, 4.902, 1.326], [0.673, 6.605, 4.405], [4.448, 7.575, 1.338], [1.531, 5.026, 6.593], [2.221, 8.15, 9.485], [6.952, 5.286, 3.539], [7.987, 9.073, 8.652], [8.719, 1.308, 5.048], [3.143, 3.749, 1.184], [1.115, 3.63, 4.322], [6.416, 2.372, 2.925], [8.731, 4.238, 6.122], [3.759, 1.676, 3.143], [3.945, 4.539, 4.089]], "O": [[8.669, 2.378, 6.533], [6.375, 3.226, 8.293], [7.746, 4.543, 4.813], [8.953, 2.916, 9.11], [7.988, 1.459, 2.178], [0.426, 7.056, 1.192], [5.556, 6.62, 6.927], [5.363, 1.129, 2.164], [1.518, 9.228, 7.713], [1.472, 2.258, 9.706], [7.526, 10.01, 0.005], [0.192, 4.288, 5.709], [5.309, 5.677, 4.377], [6.111, 8.593, 8.633], [1.995, 9.941, 2.911], [5.491, 6.212, 1.615], [7.134, 9.041, 2.525], [3.543, 7.926, 8.143], [4.454, 8.389, 2.919], [1.666, 4.55, 0.636], [9.735, 2.356, 3.848], [9.951, 0.685, 8.249], [7.485, 0.593, 8.061], [8.291, 8.494, 7.03], [8.897, 7.928, 9.645], [1.504, 6.717, 6.07], [2.118, 2.107, 4.07], [6.795, 7.655, 4.866], [2.91, 2.024, 1.578], [1.324, 4.115, 8.118], [3.186, 4.926, 2.552], [2.663, 4.403, 5.304], [0.225, 0.619, 5.688], [1.046, 6.965, 8.951], [2.233, 9.393, 5.311], [0.133, 1.172, 1.491], [4.77, 3.076, 3.604], [2.878, 7.213, 0.718], [1.836, 7.453, 3.23], [6.838, 1.654, 4.581], [5.033, 6.259, 9.411], [4.995, 9.136, 0.671], [0.791, 5.124, 3.346], [8.039, 6.268, 2.455], [7.039, 3.942, 2.36], [6.114, 9.758, 6.008], [9.534, 3.568, 1.399], [1.978, 1.548, 7.24], [3.917, 7.7, 5.348], [8.429, 5.135, 7.524], [9.472, 7.418, 4.425], [3.719, 3.197, 8.281], [4.663, 3.936, 0.417], [1.695, 9.52, 0.328], [9.484, 5.329, 10.082], [5.003, 1.84, 6.53], [4.884, 1.067, 9.1], [8.373, 9.871, 4.743], [7.094, 4.936, 10.248], [9.577, 9.064, 2.2], [4.383, 0.451, 4.341]], "Si": [[7.52, 8.934, 5.729], [9.44, 2.196, 2.237], [5.579, 0.885, 5.392], [2.2, 2.735, 8.303], [5.094, 2.304, 8.091], [0.863, 0.347, 7.205], [5.381, 6.991, 5.37], [8.655, 1.671, 8.051], [5.108, 7.372, 8.274], [5.528, 5.252, 0.324], [10.042, 6.872, 9.92]]}}, "structure_relaxed_by_dft": {"cubic_cell_side_angstrom": 10.26, "positions_angstrom": {"Al": [[5.832, 10.049, 9.682], [8.264, 10.031, 1.554], [3.075, 8.652, 3.942], [2.481, 8.159, 6.589], [0.282, 3.824, 9.973], [7.706, 4.239, 8.742], [1.031, 8.675, 1.913], [1.701, 1.001, 0.753], [1.758, 5.933, 1.883], [1.51, 0.5, 4.457], [8.464, 7.896, 3.105], [5.518, 9.659, 2.325], [8.3, 4.895, 1.325], [0.67, 6.61, 4.401], [4.433, 7.57, 1.337], [1.53, 5.025, 6.594], [2.217, 8.147, 9.472], [6.955, 5.277, 3.545], [7.979, 9.07, 8.649], [8.712, 1.317, 5.046], [3.138, 3.752, 1.185], [1.111, 3.634, 4.319], [6.409, 2.368, 2.926], [8.728, 4.242, 6.126], [3.756, 1.673, 3.137], [3.944, 4.536, 4.09]], "O": [[8.667, 2.381, 6.531], [6.379, 3.23, 8.275], [7.725, 4.52, 4.827], [8.954, 2.916, 9.104], [7.981, 1.454, 2.185], [0.425, 7.056, 1.193], [5.56, 6.613, 6.907], [5.356, 1.123, 2.166], [1.531, 9.219, 7.729], [1.476, 2.26, 9.706], [7.511, 10.007, 0.01], [0.193, 4.28, 5.712], [5.309, 5.681, 4.354], [6.107, 8.588, 8.628], [2.0, 9.944, 2.919], [5.487, 6.217, 1.603], [7.132, 9.034, 2.524], [3.545, 7.914, 8.135], [4.447, 8.387, 2.916], [1.662, 4.55, 0.638], [9.731, 2.362, 3.849], [9.949, 0.681, 8.252], [7.479, 0.586, 8.052], [8.29, 8.482, 7.031], [8.893, 7.932, 9.644], [1.502, 6.714, 6.061], [2.112, 2.121, 4.064], [6.803, 7.65, 4.847], [2.905, 2.027, 1.579], [1.317, 4.115, 8.119], [3.183, 4.926, 2.553], [2.666, 4.409, 5.309], [0.23, 0.628, 5.692], [1.047, 6.952, 8.945], [2.226, 9.391, 5.321], [0.13, 1.169, 1.487], [4.767, 3.073, 3.6], [2.869, 7.2, 0.713], [1.831, 7.46, 3.229], [6.828, 1.644, 4.579], [5.035, 6.229, 9.379], [4.984, 9.126, 0.666], [0.788, 5.131, 3.345], [8.035, 6.258, 2.458], [7.038, 3.934, 2.363], [6.111, 9.733, 5.994], [9.526, 3.564, 1.393], [1.99, 1.539, 7.25], [3.915, 7.701, 5.34], [8.437, 5.142, 7.527], [9.463, 7.425, 4.423], [3.721, 3.213, 8.261], [4.658, 3.927, 0.42], [1.7, 9.515, 0.332], [9.474, 5.326, 10.079], [4.997, 1.82, 6.532], [4.879, 1.077, 9.101], [8.377, 9.878, 4.746], [7.09, 4.92, 10.247], [9.571, 9.058, 2.2], [4.36, 0.448, 4.343]], "Si": [[7.532, 8.921, 5.719], [9.432, 2.195, 2.238], [5.57, 0.87, 5.385], [2.203, 2.739, 8.302], [5.092, 2.311, 8.083], [0.869, 0.341, 7.208], [5.382, 6.991, 5.35], [8.651, 1.666, 8.047], [5.112, 7.361, 8.259], [5.524, 5.245, 0.32], [10.034, 6.868, 9.915]]}}, "run_times": ["melt and quench on the learned potential PET-MAD-S 1.6, 6 runs (98 to 101 atoms): 2,888 to 6,019 s each on 4 vCPUs (AMD EPYC, Intel Xeon).", "r²SCAN+rVV10 relaxation in VASP, 6 runs (98 to 101 atoms): 155 to 339 s each on 16 vCPUs (AMD EPYC, Intel Xeon).", "r²SCAN response to a field in VASP, 4 runs (98 atoms): 350 to 957 s each on 16 vCPUs (AMD EPYC, Intel Xeon).", "r²SCAN+rVV10 force constants in VASP, 4 runs (98 atoms): 333 to 620 s each on 16 vCPUs (AMD EPYC, Intel Xeon).", "r²SCAN+rVV10 elastic constants in VASP, 4 runs (98 to 101 atoms): 574 to 750 s each on 16 vCPUs (AMD EPYC, Intel Xeon).", "HSE06 levels in VASP, 4 runs (98 atoms): 84 to 164 s each on 16 vCPUs (AMD EPYC, Intel Xeon).", "r²SCAN optical spectrum in VASP, 4 runs (98 atoms): 275 to 672 s each on 16 vCPUs (AMD EPYC, Intel Xeon).", "r²SCAN+rVV10 elastic constants in VASP, with no result, 2 runs: 667 to 821 s each on 16 vCPUs (AMD EPYC)."]}